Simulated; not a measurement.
{"formula": "CsLuNiO3", "space_group": "Cmcm", "property": "relaxed structure and formation energy", "method": {"name": "r²SCAN+U (U = 2.4 eV on Ni)", "program": "dft", "known_error": "On oxides and halides with a U in our tests, it missed measured formation enthalpies by 0.03 eV per atom and volumes by 1% on average. Its competing phases and elements may have used any of our builds. Put on one zero, their energies agreed within 0.13 meV per atom in nine of ten, but about one magnetic run in fifty ended in another state."}, "notes": ["The hull is built from a list of measured and predicted phases of these elements, in the same method. Most of those were relaxed by a learned potential and then loosely by DFT, which in a few left the potential's cell as it was.", "The energies of the metals with a U, and of O₂, F₂ and Cl₂, each have a shift that is fitted to measured formation enthalpies.", "A label such as O1 counts that element's sites, in the structure's order.", "The formation energy is relative to bcc Cs, hcp Lu (ferromagnetic in r²SCAN, unlike the real metal; the moments lower that metal by about 25 meV per Lu atom), Ni's fitted energy and O₂'s fitted energy.", "Our list of phases has no other structure of this formula, so none was compared.", "Its gap is called direct or indirect in the zone of the magnetic cell, which is twice as large as the crystal's primitive cell and folds its bands.", "In our tests on oxides of divalent Mn or Ni, the gap in r²SCAN with a U was mostly too narrow, by up to 1.8 eV.", "r²SCAN+U can choose the wrong magnetic order, or give one to a crystal that really has none."], "caution": "Some of these results are doubtful; see the notes after them.", "values": {"formation_energy_eV_per_atom": -2.298, "energy_above_hull_meV_per_atom": 78, "band_gap_eV": 2.33, "gap_is_direct": false, "least_direct_gap_eV": 2.44, "density_g_per_cm3": 6.57, "volume_Å3_per_atom": 17.47, "magnetic_order": "antiferromagnetic", "kind_of_order_is_decided_in_this_method": true, "net_moment_μB_per_formula_unit": 0.0, "dimensions_of_bonding": 3, "is_polar": false, "nearest_neighbours_Å": {"Ni–O": 1.92, "Lu–O": 2.24, "Cs–O": 3.06}, "neighbours": {"Cs": "8 O (2 at 3.06, 2 at 3.17 and 4 at 3.54 Å), 2 Cs at 3.46 Å and 2 Ni at 3.47 Å [1 more O at 4.10 Å]", "Lu": "6 O (4 at 2.24 and 2 at 2.26 Å) [LuO₆ octahedron, angles 79 to 101°]", "Ni": "4 O (2 at 1.92 and 2 at 2.04 Å) [NiO₄, with angles of 99, 116 and 147°]", "O1": "2 Ni at 2.04 Å (116° apart), 2 Lu at 2.26 Å and 2 Cs at 3.17 Å", "O2": "1 Ni at 1.92 Å, 2 Lu at 2.24 Å and 3 Cs (1 at 3.06 and 2 at 3.54 Å)"}, "shortest_distances_of_other_pairs_Å": {"Lu–Ni": 2.95, "Lu–Lu": 3.46, "Ni–Ni": 3.46}, "lowest_mixture_of_other_formulas": [{"formula": "CsLu3O5", "space_group": "Pnma", "share_of_atoms": 0.5, "formation_energy_eV_per_atom": -3.505, "structure_is_by_analogy": true}, {"formula": "Cs2NiO2", "space_group": "I4/mmm", "share_of_atoms": 0.278, "formation_energy_eV_per_atom": -1.256, "structure_is_from": "the Materials Project"}, {"formula": "NiO", "space_group": "Fm-3m", "share_of_atoms": 0.222, "formation_energy_eV_per_atom": -1.234, "structure_is_from": "the Materials Project"}], "energy_above_that_mixture_meV_per_atom": 78}, "structure": {"cell": {"a": 3.46, "b": 13.51, "c": 8.969}, "sites": [["Cs", "4c", 0, 0.2847, 0.25], ["Lu", "4a", 0, 0, 0], ["Ni", "4c", 0, 0.5619, 0.25], ["O", "4c", 0, 0.9812, 0.25], ["O", "8f", 0, 0.3983, 0.5445]], "relaxed_in": "r²SCAN+U (U = 2.4 eV on Ni)", "before_relaxation": {"source": "a calculated one from the Open Quantum Materials Database", "space_group": "Cmcm", "cell": {"a": 3.531, "b": 13.031, "c": 8.88}, "sites": [["Cs", "4c", 0, 0.2728, 0.25], ["Lu", "4a", 0, 0, 0], ["Ni", "4c", 0, 0.5521, 0.25], ["O", "4c", 0, 0.9794, 0.25], ["O", "8f", 0, 0.3976, 0.5489]]}}, "notes_on_the_results": {"notes": ["DFT reaches this structure both by itself and after a learned potential has taken the relaxation's first steps. No distortion of lower symmetry was looked for, except any that an order of spins or orbitals brings, so the crystal may be unstable against one.", "Through its 6 O, Lu shares edges with 2 Lu and 4 Ni, and corners with 2 Lu (Lu–O–Lu 167°). Through its 4 O, Ni shares edges with 4 Lu, and corners with 2 Ni (Ni–O–Ni 116°). That count leaves out Cs.", "Occupations of the d shells' natural orbitals, out of 1 for each spin, with U = 2.4 eV on Ni: Ni, majority 1.00, 0.99 × 3, 0.98 and minority 0.99 × 2, 0.98, 0.23, 0.11.", "The electrons with a U may settle in several states, and this is the lowest that a search found in this cell."]}, "run_times": {"relaxation_and_ground_state": ["The learned potential PET-OMat, first guess at the structure, which DFT may not use (12 atoms): 10 s on 4 vCPUs (Intel Xeon).", "r²SCAN+U single point, 16 runs: from 7 s (12 atoms, 81 k-points, light settings) to 85 s (12 atoms, 81 k-points, spin-polarised) on 4 vCPUs, summing to 7.1 min.", "r²SCAN+U single point, 9 runs (spin-polarised): from 9 s (24 atoms, 40 k-points, light settings) to 50 s (24 atoms, 120 k-points) on 16 vCPUs (Intel Xeon), summing to 2.9 min.", "r²SCAN+U search for the lowest filling of the orbitals, 3 runs (spin-polarised, light settings): from 15 s (24 atoms, 8 k-points) to 1.8 min (12 atoms, 20 k-points) on 4 vCPUs, summing to 2.8 min.", "r²SCAN+U relaxation, 3 runs (spin-polarised, 5 steps): from 10 s (12 atoms, 48 k-points) to 19 s (24 atoms, 24 k-points) on 16 vCPUs (Intel Xeon), summing to 47 s.", "r²SCAN+U single point with band energies, 3 runs (24 atoms, 120 k-points, spin-polarised): from 40 s (bands at 35 k-points) to 93 s (bands at 81 k-points) on 16 vCPUs (Intel Xeon), summing to 3.0 min.", "Together these used 2.4 vCPU-hours."]}}